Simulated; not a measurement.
{"formula": "Na3Nd(BO3)2", "space_group": "P2_1/c", "property": "effective masses", "method": {"name": "r²SCAN without spin–orbit coupling or phonons, as the bare bands' conductivity masses, averaged over each edge's carriers at 300 K", "program": "Our DFT code and BoltzTraP2 26.3.1"}, "notes": ["A carrier's mass is the harmonic mean over directions.", "The distance to the next band is the least at one k-point, among the states within 0.1 eV of the edge.", "Real 4f levels, which are left out, can lie within the gap, and then take the place of a band edge.", "The remaining notes are on the crystal's structure and ground state.", "Nd is calculated as trivalent, with its 4f electrons held in the core, so their moment and levels are left out. Its PAW file is pslibrary's, regenerated with an added f projector that was set by agreement with VASP.", "The gap in r²SCAN is usually too narrow, but the 4f levels that are left out, above all Pr's and Tb's, can really lie inside a wide gap, and make the real one narrower still."], "caution": "Some of these results are doubtful; see the notes after them.", "values": {"electron_mass_mₑ": 0.56, "electron_masses_by_direction_mₑ": {"at 7° from the normal to the ab plane": 0.53, "at 7° from a": 0.56, "along b": 0.59}, "electron_density_of_states_mass_mₑ": 0.55, "effective_density_of_conduction_states_at_300_K_per_cm3": 1e+19, "conduction_bottom_at": "Γ", "distance_to_the_next_conduction_band_eV": 1.09, "hole_mass_mₑ": 6.3, "hole_masses_by_direction_mₑ": {"at 11° from a": 2.5, "along b": 24, "at 11° from the normal to the ab plane": 32}, "hole_density_of_states_mass_mₑ": 7.3, "effective_density_of_valence_states_at_300_K_per_cm3": 5e+20, "valence_top_at": "Γ", "distance_to_the_next_valence_band_eV": 0.0}, "structure": {"cell": {"a": 6.624, "b": 8.756, "c": 12.047, "beta": 122.68}, "sites": [["Na", "4e", 0.0799, 0.1843, 0.1051], ["Na", "4e", 0.0811, 0.06, 0.3894], ["Na", "4e", 0.3236, 0.7323, 0.8427], ["Nd", "4e", 0.4868, 0.6157, 0.6442], ["B", "4e", 0.0826, 0.1012, 0.8618], ["B", "4e", 0.3651, 0.5672, 0.1237], ["O", "4e", 0.1129, 0.6028, 0.6286], ["O", "4e", 0.1229, 0.2169, 0.7982], ["O", "4e", 0.2468, 0.5197, 0.4118], ["O", "4e", 0.2895, 0.081, 0.6158], ["O", "4e", 0.3123, 0.6513, 0.015], ["O", "4e", 0.4913, 0.6358, 0.2477]], "relaxed_in": "r²SCAN", "starting_structure": "a measured one from the Crystallography Open Database"}, "ground_state": {"method": "r²SCAN", "program": "our DFT code", "energy_above_hull_meV_per_atom": 0, "magnetic_order_without_4f_moments": "none"}, "notes_on_the_results": {"notes": ["A check of the slopes at some points suggests that the interpolation makes the holes about 8% too heavy."], "on_the_method": {"known_error": "We have no test on bands as narrow as its holes', whose masses depend strongly on the functional, and whose real carriers often hop as small polarons."}}, "run_times": {"this_property": ["Our DFT code, r²SCAN single point with band energies, 5 runs (48 atoms, 24 k-points): from 15 s (bands at 32 k-points) to 68 s (bands at 320 k-points) on 16 vCPUs (AMD EPYC), summing to 4.0 min.", "BoltzTraP2, band interpolation and Boltzmann transport (48 atoms, 7 bands, 473 irreducible k-points): 3 s on 4 vCPUs (AMD EPYC).", "Together these used 64 vCPU-minutes."]}}